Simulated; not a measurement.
{"material": "KNb₀.₅Sb₀.₅O₃/SrZr₀.₇₅Hf₀.₂₅O₃ on PrScO₃(001)", "family": "junctions of perovskite oxides", "design": {"substrate": "PrScO3", "face": "001", "first": "KNb0.5Sb0.5O3", "second": "SrZr0.75Hf0.25O3"}, "junction": "KNb₀.₅Sb₀.₅O₃/SrZr₀.₇₅Hf₀.₂₅O₃ on PrScO₃(001)", "structure": "perovskite", "substrate": "PrScO₃", "face": "(001)", "method": {"program": "dft", "version": "0.2.0 for most permittivities and relaxations of superlattices", "settings": "PAW at 520 eV. Each layer is relaxed in r²SCAN as a strained bulk crystal. Its band edges are those of a dielectric-dependent hybrid, which is PBE0 with its share of exact exchange set once to the inverse of the layer's electronic permittivity in r²SCAN. r²SCAN adds the shifts from a finer k-mesh and from spin–orbit coupling. The potentials at the atoms of an r²SCAN superlattice line up the two layers, whose middles are held while the interfaces relax, and the barriers are the mean of its two interfaces'."}, "check_against_measurements": {"summary": "The barrier for holes was compared with five measured junctions (Schafranek et al., 2011; Treske et al., 2015; Baniecki et al., 2017; Kim et al., 2019; Hoffmann et al., 2026), which are too few for a verdict. Two of the five are photoemission values that their authors think 0.3 and 0.4 eV too small, and two more junctions were left out since laboratories disagree. Its mean error was 0.58 eV in a value, more than the measured values' mean size of 0.34 eV, and 0.43 eV in a change between two junctions, which beats predicting no change (0.73 eV) only through one of the five. Two barriers calculated as 1.1 eV were measured as 0.16 and 0.30 eV, and one calculated as −0.54 eV as 0.15 eV. HSE06, which hadn't been chosen beforehand, did better on the same five, with 0.37 eV in a value and 0.16 eV in a change. The barrier for electrons did worse than predicting no change, with a mean error of 1.2 eV on six junctions, whose values were derived from valence offsets and gaps, or from tunnelling fits that their authors call underestimates (Kim et al., 2017 and 2019; Cho et al., 2021). Alloys and the gaps are unchecked.", "properties": {"barrier for holes": {"bar": "missed, with too few cases, an error in a change of 0.43 eV, against a bar of 0.35 and 0.73 for predicting no change, and an error in a value of 0.58 eV, against a bar of 0.17", "least_change_taken_as_resolved": "0.75 eV"}}, "failed": {"barrier for electrons": "an error in a change of 0.83 eV, against a bar of 0.13 and 0.27 for predicting no change"}}, "warnings": "An alloy is one small ordered cell, the interfaces are undoped, and the atoms don't vibrate. Whether a layer could be grown, or would relax its strain, separate or take another structure, is untested. Each bulk layer keeps a centre of inversion, so a ferroelectric is calculated unpolarised. The superlattice's free planes can polarise. In five junctions with a titanate, barring their moves in the plane changed the r²SCAN line-up by up to 0.05 eV. Relaxed in the DFT code's r²SCAN, eleven alloys' lattice constants lay from 0.1% below to 0.8% above the interpolated ones, so an alloy's strains can be out by that much. Two B cations in equal amounts are in rock-salt order, whose gap may be far from a random alloy's. The layers share an AO plane at one interface and a BO₂ plane at the other, and the barriers are the mean of the two. Those planes leave no charge even where the cations' valences differ, so any electron gas is left out.", "definitions": "The barrier for electrons is the second layer's conduction edge less the first's, and that for holes is the first's valence edge less the second's. Of the four methods, the last is the result, and the only one that the check against measurements speaks of. The substrate only sets the lattice in the plane. Strain is positive under tension, against a lattice that in an alloy is interpolated linearly between calculated ones.", "barriers_from_the_first_layer_into_the_second_eV": {"r²SCAN": {"electrons": 1.517, "holes": 0.137}, "HSE06": {"electrons": 1.592, "holes": 0.107}, "dielectric-dependent hybrid": {"electrons": 1.651, "holes": 0.222}, "that hybrid with spin–orbit coupling": {"electrons": 1.634, "holes": 0.2}}, "calculated_alignment": "straddling (type I)", "layers": [{"material": "KNb₀.₅Sb₀.₅O₃", "is_an_ordered_model_of_an_alloy": true, "strains_along_the_cell_vectors_in_the_plane_percent": [1.4, 1.4], "principal_strains_in_the_plane_percent": [1.4, 1.4], "strain_along_the_growth_percent": -0.59, "mean_bonds_A": {"Nb–O": 2.004, "Sb–O": 2.006}, "mean_B_O_B_angles_degrees": {"in the plane": 180.0, "across the plane": 180.0}, "electronic_permittivity_r2scan": 4.56, "share_of_exact_exchange": 0.22, "orbitals_of_the_edges_r2scan": {"valence": {"O 2p": 1.0}, "conduction": {"O 2s": 0.204, "O 2p": 0.135, "Nb 5s": 0.007, "Nb 4d": 0.316, "Sb 5s": 0.334}}, "gap_eV": {"r²SCAN": 2.699, "HSE06": 3.701, "dielectric-dependent hybrid": 4.165, "that hybrid with spin–orbit coupling": 4.169}, "structure_before_relaxing_A": {"symbols": ["O", "O", "O", "O", "O", "O", "O", "O", "O", "O", "O", "O", "Nb", "Sb", "Sb", "Nb", "K", "K", "K", "K"], "cell": [[5.708, 0.0, 0.0], [0.0, 5.708, 0.0], [0.0, 0.0, 7.893715]], "positions": [[1.2843, 1.5697, -0.197358], [4.1383, 1.2843, 0.197358], [1.5697, 4.4237, -0.197358], [4.4237, 4.1383, 0.197358], [0.285378, 0.0, 1.973429], [2.568622, 2.854, 1.973429], [1.2843, 1.5697, 4.144215], [4.1383, 1.2843, 3.7495], [1.5697, 4.4237, 4.144215], [4.4237, 4.1383, 3.7495], [-0.285378, 0.0, 5.920286], [3.139378, 2.854, 5.920286], [0.0, 0.0, 0.0], [2.854, 2.854, 0.0], [0.0, 0.0, 3.946857], [2.854, 2.854, 3.946857], [2.854, 0.0, 1.973429], [0.0, 2.854, 1.973429], [2.854, 0.0, 5.920286], [0.0, 2.854, 5.920286]]}, "structure_after_relaxing_A": {"symbols": ["O", "O", "O", "O", "O", "O", "O", "O", "O", "O", "O", "O", "Nb", "Sb", "Sb", "Nb", "K", "K", "K", "K"], "cell": [[5.708, 0.0, 0.0], [0.0, 5.708, 0.0], [-6.6e-05, 0.0, 7.913016]], "positions": [[1.425924, 1.425956, 7.913022], [4.282032, 1.425988, -1e-06], [1.425903, 4.282012, 7.913017], [4.28201, 4.282044, -6e-06], [-2e-05, -0.0, 1.977661], [2.853987, 2.854, 1.978847], [1.427999, 1.428012, 3.956507], [4.279957, 1.428044, 3.956514], [1.427977, 4.279956, 3.956502], [4.279936, 4.279988, 3.956509], [5.707954, 0.0, 5.935355], [2.853948, 2.854, 5.934169], [0.0, 0.0, 0.0], [2.854, 2.854, 0.0], [-3.3e-05, -0.0, 3.956508], [2.853967, 2.854, 3.956508], [2.853987, -1e-05, 1.978264], [-2e-05, 2.85399, 1.978244], [2.853947, 1e-05, 5.934752], [-4.5e-05, 2.85401, 5.934772]]}}, {"material": "SrZr₀.₇₅Hf₀.₂₅O₃", "is_an_ordered_model_of_an_alloy": true, "strains_along_the_cell_vectors_in_the_plane_percent": [-1.65, -1.65], "principal_strains_in_the_plane_percent": [-1.65, -1.65], "strain_along_the_growth_percent": 1.16, "mean_bonds_A": {"Zr–O": 2.088, "Hf–O": 2.074}, "mean_B_O_B_angles_degrees": {"in the plane": 154.1, "across the plane": 158.9}, "electronic_permittivity_r2scan": 4.21, "share_of_exact_exchange": 0.237, "orbitals_of_the_edges_r2scan": {"valence": {"O 2p": 0.977, "Sr 5s": 0.009}, "conduction": {"O 2p": 0.027, "Zr 4d": 0.808, "Hf 5d": 0.164}}, "gap_eV": {"r²SCAN": 4.354, "HSE06": 5.4, "dielectric-dependent hybrid": 6.039, "that hybrid with spin–orbit coupling": 6.002}, "structure_before_relaxing_A": {"symbols": ["O", "O", "O", "O", "O", "O", "O", "O", "O", "O", "O", "O", "Zr", "Zr", "Zr", "Hf", "Sr", "Sr", "Sr", "Sr"], "cell": [[5.708, 0.0, 0.0], [0.0, 5.708, 0.0], [0.0, 0.0, 8.290551]], "positions": [[1.2843, 1.5697, -0.207266], [4.1383, 1.2843, 0.207266], [1.5697, 4.4237, -0.207266], [4.4237, 4.1383, 0.207266], [0.285397, 0.0, 2.072638], [2.568603, 2.854, 2.072638], [1.2843, 1.5697, 4.352542], [4.1383, 1.2843, 3.938009], [1.5697, 4.4237, 4.352542], [4.4237, 4.1383, 3.938009], [-0.285397, 0.0, 6.217913], [3.139397, 2.854, 6.217913], [0.0, 0.0, 0.0], [2.854, 2.854, 0.0], [0.0, 0.0, 4.145276], [2.854, 2.854, 4.145276], [2.854, 0.0, 2.072638], [0.0, 2.854, 2.072638], [2.854, 0.0, 6.217913], [0.0, 2.854, 6.217913]]}, "structure_after_relaxing_A": {"symbols": ["O", "O", "O", "O", "O", "O", "O", "O", "O", "O", "O", "O", "Zr", "Zr", "Zr", "Hf", "Sr", "Sr", "Sr", "Sr"], "cell": [[5.708, 0.0, 0.0], [0.0, 5.708, 0.0], [0.000623, -0.000918, 8.303049]], "positions": [[1.162296, 1.692346, 8.012101], [4.015142, 1.161547, 0.28895], [1.693481, 4.545535, 8.014099], [4.546327, 4.014736, 0.290948], [0.377648, 0.091477, 2.076583], [2.480945, 2.941963, 2.085987], [1.186887, 1.677666, 4.441523], [4.029482, 1.184792, 3.863534], [1.679141, 4.52229, 4.439515], [4.521736, 4.029416, 3.861527], [5.330975, -0.092395, 6.226467], [3.227678, 2.765119, 6.217063], [0.0, 0.0, -0.0], [2.854, 2.854, -0.0], [0.000312, -0.000459, 4.151525], [2.854312, 2.853541, 4.151525], [2.879498, -0.164587, 2.082774], [-0.024439, 2.690483, 2.082376], [2.829125, 0.163669, 6.220275], [0.025062, 3.016599, 6.220674]]}}], "superlattice": {"thicknesses_A": {"KNb₀.₅Sb₀.₅O₃": 21.8, "SrZr₀.₇₅Hf₀.₂₅O₃": 27.0}, "atoms_held": [1, 3, 6, 8, 11, 14, 17, 20, 23, 26, 29, 31, 34, 36, 39, 42, 45, 48, 51, 53, 56, 59, 63, 66, 70, 73, 76, 79, 82, 85, 89, 92, 95, 98, 102, 105, 108, 111, 115, 118], "structure_before_relaxing_A": {"symbols": ["O", "O", "O", "O", "O", "O", "O", "O", "O", "O", "O", "O", "O", "O", "O", "O", "O", "O", "O", "O", "O", "O", "O", "O", "O", "O", "O", "O", "O", "O", "O", "O", "O", "Nb", "Nb", "Nb", "Sb", "Sb", "Sb", "Sb", "Sb", "Nb", "Nb", "Nb", "K", "K", "K", "K", "K", "K", "K", "K", "K", "K", "K", "O", "O", "O", "O", "O", "O", "O", "O", "O", "O", "O", "O", "O", "O", "O", "O", "O", "O", "O", "O", "O", "O", "O", "O", "O", "O", "O", "O", "O", "O", "O", "O", "O", "O", "O", "O", "O", "O", "O", "Zr", "Zr", "Zr", "Zr", "Zr", "Zr", "Zr", "Zr", "Zr", "Zr", "Hf", "Hf", "Hf", "Sr", "Sr", "Sr", "Sr", "Sr", "Sr", "Sr", "Sr", "Sr", "Sr", "Sr", "Sr", "Sr"], "cell": [[5.708, 0.0, 0.0], [0.0, 5.708, 0.0], [0.001843, -0.002984, 48.745703]], "positions": [[1.42599, 1.425956, 6e-06], [1.425924, 1.425956, 7.913022], [1.425858, 1.425956, 15.826038], [4.281966, 1.425988, 7.913015], [4.2819, 1.425988, 15.826031], [1.425969, 4.282012, 1e-06], [1.425903, 4.282012, 7.913017], [1.425837, 4.282012, 15.826033], [4.281944, 4.282044, 7.91301], [4.281878, 4.282044, 15.826026], [5.70798, 0.0, 1.977661], [5.707914, 0.0, 9.890677], [5.707848, 0.0, 17.803693], [2.853987, 2.854, 1.978847], [2.853921, 2.854, 9.891863], [2.853855, 2.854, 17.804879], [1.427999, 1.428012, 3.956507], [1.427933, 1.428012, 11.869523], [1.427867, 1.428012, 19.782539], [4.279957, 1.428044, 3.956514], [4.279891, 1.428044, 11.86953], [4.279825, 1.428044, 19.782546], [1.427977, 4.279956, 3.956502], [1.427911, 4.279956, 11.869518], [1.427845, 4.279956, 19.782534], [4.279936, 4.279988, 3.956509], [4.27987, 4.279988, 11.869525], [4.279804, 4.279988, 19.782541], [5.707954, 0.0, 5.935355], [5.707888, 0.0, 13.848371], [2.853948, 2.854, 5.934169], [2.853882, 2.854, 13.847185], [2.853816, 2.854, 21.760201], [-0.0, 0.0, -0.0], [5.707934, 0.0, 7.913016], [5.707868, 0.0, 15.826032], [2.853934, 2.854, 7.913016], [2.853868, 2.854, 15.826032], [5.707967, 0.0, 3.956508], [5.707901, 0.0, 11.869524], [5.707835, 0.0, 19.78254], [2.853967, 2.854, 3.956508], [2.853901, 2.854, 11.869524], [2.853835, 2.854, 19.78254], [2.853987, -1e-05, 1.978264], [2.853921, -1e-05, 9.89128], [2.853855, -1e-05, 17.804296], [5.70798, 2.85399, 1.978244], [5.707914, 2.85399, 9.89126], [5.707848, 2.85399, 17.804276], [2.853947, 1e-05, 5.934752], [2.853881, 1e-05, 13.847768], [5.707955, 2.85401, 5.934772], [5.707889, 2.85401, 13.847788], [5.707823, 2.85401, 21.760804], [1.161647, 1.693034, 23.545608], [1.16227, 1.692116, 31.848657], [1.162893, 1.691198, 40.151706], [4.015116, 1.161318, 24.125506], [4.015739, 1.1604, 32.428555], [4.016362, 1.159482, 40.731604], [4.015142, 1.161547, 0.28895], [1.692832, 4.546224, 23.547606], [1.693455, 4.545306, 31.850655], [1.694078, 4.544388, 40.153704], [4.546301, 4.014506, 24.127504], [4.546924, 4.013589, 32.430553], [4.547547, 4.012671, 40.733602], [4.546327, 4.014736, 0.290948], [0.377622, 0.091248, 25.913139], [0.378245, 0.09033, 34.216188], [0.378868, 0.089412, 42.519237], [2.480919, 2.941733, 25.922543], [2.481542, 2.940815, 34.225592], [2.482165, 2.939898, 42.528641], [1.186861, 1.677437, 28.278079], [1.187484, 1.676519, 36.581128], [1.188107, 1.675601, 44.884177], [4.029456, 1.184562, 27.70009], [4.030079, 1.183644, 36.003139], [4.030702, 1.182726, 44.306188], [1.679115, 4.52206, 28.276071], [1.679738, 4.521142, 36.57912], [1.680361, 4.520224, 44.882169], [4.52171, 4.029186, 27.698083], [4.522333, 4.028269, 36.001132], [4.522956, 4.02735, 44.304181], [5.330326, 5.616294, 21.759974], [5.330949, 5.615376, 30.063023], [5.331572, 5.614458, 38.366072], [5.332195, 5.61354, 46.669121], [3.227652, 2.76489, 30.053619], [3.228275, 2.763972, 38.356668], [3.228898, 2.763054, 46.659717], [5.707974, -0.000229, 23.836556], [5.708597, -0.001147, 32.139605], [5.70922, -0.002065, 40.442654], [2.853974, 2.85377, 23.836556], [2.854597, 2.852852, 32.139605], [2.85522, 2.851934, 40.442654], [2.854, 2.854, -0.0], [5.708286, -0.000688, 27.988081], [5.708909, -0.001606, 36.29113], [5.709532, -0.002524, 44.594179], [2.854286, 2.853311, 27.988081], [2.854909, 2.852394, 36.29113], [2.855532, 2.851476, 44.594179], [2.879472, 5.543184, 25.91933], [2.880095, 5.542266, 34.222379], [2.880718, 5.541348, 42.525428], [5.683535, 2.690254, 25.918932], [5.684158, 2.689336, 34.221981], [5.684781, 2.688418, 42.52503], [2.828476, 0.164358, 21.753782], [2.829099, 0.16344, 30.056831], [2.829722, 0.162522, 38.35988], [2.830345, 0.161604, 46.662929], [0.025036, 3.016369, 30.05723], [0.025659, 3.015451, 38.360279], [0.026282, 3.014533, 46.663328]]}, "structure_after_relaxing_A": {"symbols": ["O", "O", "O", "O", "O", "O", "O", "O", "O", "O", "O", "O", "O", "O", "O", "O", "O", "O", "O", "O", "O", "O", "O", "O", "O", "O", "O", "O", "O", "O", "O", "O", "O", "Nb", "Nb", "Nb", "Sb", "Sb", "Sb", "Sb", "Sb", "Nb", "Nb", "Nb", "K", "K", "K", "K", "K", "K", "K", "K", "K", "K", "K", "O", "O", "O", "O", "O", "O", "O", "O", "O", "O", "O", "O", "O", "O", "O", "O", "O", "O", "O", "O", "O", "O", "O", "O", "O", "O", "O", "O", "O", "O", "O", "O", "O", "O", "O", "O", "O", "O", "O", "Zr", "Zr", "Zr", "Zr", "Zr", "Zr", "Zr", "Zr", "Zr", "Zr", "Hf", "Hf", "Hf", "Sr", "Sr", "Sr", "Sr", "Sr", "Sr", "Sr", "Sr", "Sr", "Sr", "Sr", "Sr", "Sr"], "cell": [[5.708, 0.0, 0.0], [0.0, 5.708, 0.0], [0.001843, -0.002984, 48.745703]], "positions": [[1.392097, 1.390958, -0.295519], [1.425924, 1.425956, 7.913022], [1.419246, 1.425791, 15.812095], [4.281966, 1.425988, 7.913015], [4.282793, 1.426234, 15.829515], [1.385413, 4.329373, -0.301383], [1.425903, 4.282012, 7.913017], [1.420266, 4.286949, 15.809307], [4.281944, 4.282044, 7.91301], [4.282401, 4.286019, 15.827866], [5.787469, 0.001235, 1.948359], [5.707914, 0.0, 9.890677], [5.735838, -0.003555, 17.808771], [2.794144, 2.854243, 2.02352], [2.853921, 2.854, 9.891863], [2.81524, 2.860734, 17.783945], [1.429019, 1.425912, 3.972611], [1.427933, 1.428012, 11.869523], [1.449559, 1.398062, 19.85445], [4.290545, 1.42524, 3.927207], [4.279891, 1.428044, 11.86953], [4.262795, 1.424096, 19.733321], [1.430344, 4.287389, 3.972421], [1.427911, 4.279956, 11.869518], [1.440824, 4.309195, 19.855264], [4.290944, 4.286267, 3.927104], [4.27987, 4.279988, 11.869525], [4.241842, 4.315347, 19.752123], [5.700148, 0.000348, 5.9345], [5.707888, 0.0, 13.848371], [2.865455, 2.855075, 5.947716], [2.853882, 2.854, 13.847185], [2.953854, 2.819739, 21.697858], [-0.028597, 0.026654, -0.034347], [5.707934, -0.0, 7.913016], [5.711391, 0.001323, 15.813504], [2.853934, 2.854, 7.913016], [2.852062, 2.856267, 15.820985], [5.713647, 0.004012, 3.954425], [5.707901, -0.0, 11.869524], [5.703733, 0.01276, 19.773219], [2.845485, 2.858643, 3.954478], [2.853901, 2.854, 11.869524], [2.872065, 2.874465, 19.78958], [2.865949, 0.011201, 1.993041], [2.853921, -1e-05, 9.89128], [2.849119, 0.01014, 17.772257], [5.696341, 2.864993, 1.990111], [5.707914, 2.85399, 9.89126], [5.711324, 2.85902, 17.79251], [2.858117, 0.002533, 5.940548], [2.853881, 1e-05, 13.847768], [5.70498, 2.855727, 5.938694], [5.707889, 2.85401, 13.847788], [5.711791, 2.878531, 21.790351], [1.192071, 1.674944, 23.777586], [1.16227, 1.692116, 31.848657], [1.161321, 1.692847, 40.158651], [4.030673, 1.161444, 23.979844], [4.015739, 1.1604, 32.428555], [4.011852, 1.155334, 40.723607], [4.333825, 1.411998, -0.047232], [1.770257, 4.598475, 23.635117], [1.693455, 4.545306, 31.850655], [1.69657, 4.548277, 40.160286], [4.528765, 4.04432, 24.143849], [4.546924, 4.013589, 32.430553], [4.554239, 4.007623, 40.723054], [4.311368, 4.333979, -0.054093], [0.327375, 0.052975, 25.921502], [0.378245, 0.09033, 34.216188], [0.351555, 0.082039, 42.517113], [2.534648, 2.945716, 25.943028], [2.481542, 2.940815, 34.225592], [2.504279, 2.938762, 42.516467], [1.191393, 1.677691, 28.267926], [1.187484, 1.676519, 36.581128], [1.128235, 1.728563, 44.811499], [4.02469, 1.170997, 27.713636], [4.030079, 1.183644, 36.003139], [3.998109, 1.150691, 44.361647], [1.690995, 4.523838, 28.273798], [1.679738, 4.521142, 36.57912], [1.724681, 4.570211, 44.818092], [4.550863, 4.004991, 27.749114], [4.522333, 4.028269, 36.001132], [4.546923, 4.001189, 44.366854], [5.546099, 5.703459, 21.713014], [5.335725, 5.620525, 30.070727], [5.331572, 5.614458, 38.366072], [5.465361, 5.680425, 46.683352], [3.228112, 2.758655, 30.064682], [3.228275, 2.763972, 38.356668], [3.114728, 2.79883, 46.628893], [5.748341, -0.029079, 23.853723], [5.708597, -0.001147, 32.139605], [5.704138, -0.000666, 40.43309], [2.838465, 2.847407, 23.88698], [2.854597, 2.852852, 32.139605], [2.859067, 2.854119, 40.432123], [2.841964, 2.883511, -0.046077], [5.708561, -0.002307, 27.997257], [5.708909, -0.001606, 36.29113], [5.724782, -0.014147, 44.580478], [2.869445, 2.858124, 28.005314], [2.854909, 2.852394, 36.29113], [2.834526, 2.837455, 44.576019], [2.884619, 5.573316, 25.880479], [2.880095, 5.542266, 34.222379], [2.873777, 5.545017, 42.523722], [5.705729, 2.698716, 25.922689], [5.684158, 2.689336, 34.221981], [5.689135, 2.693532, 42.526345], [2.87473, 0.076013, 21.770193], [2.832079, 0.163479, 30.055161], [2.829722, 0.162522, 38.35988], [2.864651, 0.070321, 46.688792], [0.028372, 3.015442, 30.053142], [0.025659, 3.015451, 38.360279], [-0.029146, 2.919386, 46.690448]]}}, "run_times": ["r²SCAN relaxation of a strained layer in the DFT code, 4 runs (20 atoms): 26 to 61 s each on 16 vCPUs (AMD EPYC).", "r²SCAN bands and permittivity of a strained layer in the DFT code (20 atoms): 548 s on 16 vCPUs (Intel Xeon).", "r²SCAN, HSE06, dielectric-dependent hybrid and spin–orbit levels of a strained layer in the DFT code, 2 runs (20 atoms): 236 to 335 s each on 16 vCPUs (Intel Xeon).", "r²SCAN bands and permittivity of a strained layer in the DFT code (20 atoms): 235 s on 16 vCPUs (Intel Xeon).", "r²SCAN relaxation of the superlattice (120 atoms): 342 s on 16 vCPUs (Intel Xeon)."]}